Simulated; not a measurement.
{"formula": "Ga2TeS2", "space_group": "I4_1md", "property": "Pockels effect", "method": {"name": "r²SCAN perturbation theory for χ⁽²⁾, the Raman tensors and the Born charges, and r²SCAN+rVV10 finite displacements for the vibrations at Γ, in a clamped cell at 0 K and at low optical frequency", "program": "The DFT code, with our own scripts for combining those by Veithen, Gonze and Ghosez's formula", "known_error": "In our tests on ten bulk crystals with gaps over 1.5 eV in r²SCAN, a main entry was typically 16% from the measured one and 0.6 to 1.3 times it, but three or four times off against films of AlN and GaN, and other entries were rougher."}, "notes": ["r is in Voigt's notation, with x, y and z along a, b and c. Symmetry gives the entries that aren't listed, and all change sign in the inverted crystal.", "Each largest value is over all polarisations of the light and directions of the field. The field's sense, which isn't given, is the one that makes r positive, and its parts' signs follow that.", "A field E changes the refractive index n by −n³rE/2.", "The values leave out spin–orbit coupling.", "The remaining notes are on the crystal's structure and ground state.", "The gap in r²SCAN+rVV10 is typically 20 to 30% too narrow, by our tests.", "With spin–orbit coupling a gap in r²SCAN+rVV10 is usually too narrow, so it needn't be nearer the real one than the gap without."], "values": {"largest_r_pm_per_V": 1.5, "largest_n3r_pm_per_V": 20.8, "largest_n3r_over_the_permittivity_along_the_field_pm_per_V": 2.82, "of_the_largest_r": {"light_polarised": "along c", "field": "along c", "electrons_part_pm_per_V": 1.33, "ions_part_pm_per_V": 0.17, "clamped_permittivity_along_the_field": 7.37, "vibrations_that_give_most": [{"frequency_cm-1": 128, "part_pm_per_V": 1.23, "kinetic_energy": "48% on Ga, 41% on Te and 11% on S"}, {"frequency_cm-1": 214, "part_pm_per_V": -0.66, "kinetic_energy": "50% on Ga, 30% on S and 20% on Te"}, {"frequency_cm-1": 358, "part_pm_per_V": -0.39, "kinetic_energy": "60% on S and 39% on Ga"}]}, "r_pm_per_V": {"r33": -1.5, "r13": 0.56, "r51": 0.43}, "electrons_parts_pm_per_V": {"r33": -1.33, "r13": 0.57, "r51": 0.61}, "ions_parts_pm_per_V": {"r33": -0.17, "r13": -0.02, "r51": -0.18}, "refractive_indices_for_light_polarised": {"across c": 2.477, "along c": 2.402}}, "structure": {"cell": {"a": 7.079, "c": 10.117}, "sites": [["Ga", "8b", 0, 0.2222, 0], ["Te", "4a", 0, 0, 0.5883], ["S", "8b", 0, 0.2579, 0.2248]], "relaxed_in": "r²SCAN+rVV10", "starting_structure": "a calculated one from the Materials Project"}, "ground_state": {"method": "r²SCAN+rVV10", "program": "dft", "energy_above_hull_meV_per_atom": 0, "magnetic_order": "none"}, "notes_on_the_results": {"notes": ["The electrons' response keeps r²SCAN's own gap, which is about 2.5 eV on its k-mesh, though a mesh can miss the band edges. The cell is clamped, as above its acoustic resonances, so the part that a piezoelectric strain adds is left out.", "The product n³r is largest for about the same light and field as r.", "The ratio of n³r to the clamped permittivity along the field is largest for about the same light and field as r."]}, "run_times": {"this_property": ["r²SCAN DFPT Raman tensors and χ⁽²⁾ with their ground state (10 atoms, 4×4×4 k-mesh, further k-points of its own for the field's response): 1.7 min on 16 vCPUs (AMD EPYC).", "r²SCAN+rVV10 finite-difference Γ-point phonons with their ground state (10 atoms, 75 k-points): 43 s on 16 vCPUs (AMD EPYC).", "r²SCAN DFPT permittivity and Born charges with their ground state (10 atoms, 75 k-points, further k-points of its own for the field's response): 14 s on 16 vCPUs (AMD EPYC).", "Together these used 42 vCPU-minutes."]}}